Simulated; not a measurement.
{"formula": "La2Pd3PtSn2", "space_group": "P3m1", "property": "relaxed structure and formation energy", "method": {"name": "r²SCAN", "program": "dft", "known_error": "On alloys and other crystals with few anions or none in our tests, it missed measured formation enthalpies by 0.05 eV per atom and volumes by 1.5% on average. Its competing phases and elements may have used any of our builds. Put on one zero, their energies agreed within 0.13 meV per atom in nine of ten, but about one magnetic run in fifty ended in another state."}, "notes": ["A learned potential took the relaxation's first steps, and DFT finished it. No distortion of lower symmetry was looked for, except any that an order of spins or orbitals brings, so the crystal may be unstable against one.", "The values with spin–orbit coupling rest on a further run, with no atom moved. All the others leave it out.", "The hull is built from a list of measured and predicted phases of these elements, in the same method. Most of those were relaxed by a learned potential and then loosely by DFT, which in a few left the potential's cell as it was.", "In our tests the cohesive energies of 22 transition metals missed by 0.4 eV per atom on average, and a compound carries its elements' errors in proportion.", "The states at the Fermi level are averaged over about 0.1 eV.", "A label such as La1 counts that element's sites, in the structure's order.", "The formation energy is relative to double hcp La, fcc Pd (ferromagnetic in r²SCAN, unlike the real metal; the moments lower that metal by about 10 meV per Pd atom), fcc Pt and grey Sn.", "Our list of phases has no other structure of this formula, so none was compared.", "r²SCAN puts grey tin, the reference for Sn, about 0.1 eV per atom too far below white tin, the metal (against the real difference in Mehl et al., arXiv:2010.07168). So a metal's formation energy can be about 0.1 eV too high for each Sn atom, as our fit to measured intermetallics also finds, with a wide scatter. That changes its energy above the hull only where elemental Sn is a competing phase."], "structure": {"cell": {"a": 4.635, "c": 9.545}, "sites": [["La", "1a", 0, 0, 0], ["La", "1b", "1/3", "2/3", 0.4961], ["Pd", "1a", 0, 0, 0.3268], ["Pd", "1a", 0, 0, 0.6749], ["Pd", "1b", "1/3", "2/3", 0.8169], ["Pt", "1b", "1/3", "2/3", 0.1735], ["Sn", "1c", "2/3", "1/3", 0.2464], ["Sn", "1c", "2/3", "1/3", 0.746]], "relaxed_in": "r²SCAN", "before_relaxation": {"source": "a calculated one from the Open Quantum Materials Database", "space_group": "P3m1", "cell": {"a": 4.672, "c": 9.372}, "sites": [["La", "1a", 0, 0, 0], ["La", "1b", "1/3", "2/3", 0.4971], ["Pd", "1a", 0, 0, 0.3335], ["Pd", "1a", 0, 0, 0.6667], ["Pd", "1b", "1/3", "2/3", 0.8291], ["Pt", "1b", "1/3", "2/3", 0.1657], ["Sn", "1c", "2/3", "1/3", 0.2463], ["Sn", "1c", "2/3", "1/3", 0.747]]}}, "values": {"formation_energy_eV_per_atom": -0.916, "energy_above_hull_meV_per_atom": 38, "cohesive_energy_eV_per_atom": 4.96, "band_gap_eV": 0.0, "states_at_fermi_level_per_eV_per_atom": 0.6, "unenhanced_sommerfeld_coefficient_mJ_per_K2_per_mol_of_atoms": 1.4, "density_g_per_cm3": 9.63, "volume_Å3_per_atom": 22.2, "magnetic_order": "none", "formation_energy_with_spin_orbit_eV_per_atom": -0.906, "band_gap_with_spin_orbit_eV": 0.0, "states_at_fermi_level_with_spin_orbit_per_eV_per_atom": 0.6, "dimensions_of_bonding": 3, "is_polar": true, "nearest_neighbours_Å": {"Pd–Sn": 2.76, "Pt–Sn": 2.76, "La–Pd": 3.06}, "neighbours": {"La1": "5 Pd (1 at 3.10, 1 at 3.12 and 3 at 3.20 Å), 3 Pt at 3.15 Å and 6 Sn (3 at 3.56 and 3 at 3.61 Å)", "La2": "7 Pd (1 at 3.06, 3 at 3.13 and 3 at 3.17 Å), 1 Pt at 3.08 Å and 6 Sn at 3.58 Å", "Pd1": "3 Sn at 2.78 Å, 3 Pt at 3.05 Å, 4 La (1 at 3.12 and 3 at 3.13 Å) and 1 Pd at 3.32 Å", "Pd2": "3 Sn at 2.76 Å, 4 Pd (3 at 3.00 and 1 at 3.32 Å) and 4 La (1 at 3.10 and 3 at 3.17 Å)", "Pd3": "3 Sn at 2.76 Å, 3 Pd at 3.00 Å, 4 La (1 at 3.06 and 3 at 3.20 Å) and 1 Pt at 3.40 Å", "Pt": "3 Sn at 2.76 Å, 4 Pd (3 at 3.05 and 1 at 3.40 Å) and 4 La (1 at 3.08 and 3 at 3.15 Å)", "Sn1": "3 Pt at 2.76 Å, 3 Pd at 2.78 Å and 6 La (3 at 3.56 and 3 at 3.58 Å) [distorted icosahedron]", "Sn2": "6 Pd at 2.76 Å and 6 La (3 at 3.58 and 3 at 3.61 Å) [distorted icosahedron]"}, "lowest_mixture_of_other_formulas": [{"formula": "LaPtSn", "space_group": "P-62m", "share_of_atoms": 0.375, "formation_energy_eV_per_atom": -1.159, "structure_is_from": "the Materials Project"}, {"formula": "LaPd3Sn2", "space_group": "Pnma", "share_of_atoms": 0.321, "formation_energy_eV_per_atom": -0.813, "structure_is_by_analogy": true}, {"formula": "La4Pd12Sn", "space_group": "Im-3m", "share_of_atoms": 0.304, "formation_energy_eV_per_atom": -0.85, "structure_is_from": "Alexandria"}], "energy_above_that_mixture_meV_per_atom": 38}, "notes_on_the_results": {"notes": ["No lower state came from starting with parallel or opposed spins."]}, "run_times": {"relaxation_and_ground_state": ["The learned potential PET-MAD, first guess at the structure, which DFT may not use (8 atoms): 13 s on 4 vCPUs (AMD EPYC).", "r²SCAN single point, 10 runs (8 atoms): from 12 s (256 k-points, light settings) to 29 s (243 k-points, spin-polarised, light settings) on 4 vCPUs (AMD EPYC), summing to 3.6 min.", "r²SCAN single point, 2 runs (16 atoms, 128 k-points, spin-polarised, light settings): 17 to 36 s each on 16 vCPUs (AMD EPYC).", "r²SCAN relaxation (8 atoms, 243 k-points, 5 steps): 12 s on 16 vCPUs (AMD EPYC).", "r²SCAN single point with band energies (8 atoms, 300 k-points, bands at 153 k-points): 13 s on 16 vCPUs (AMD EPYC).", "r²SCAN single point with density of states (8 atoms, 144 k-points, 1,152-point k-mesh for the density of states): 29 s on 4 vCPUs (AMD EPYC).", "r²SCAN+SOC single point with density of states (8 atoms, 144 k-points, 1,152-point k-mesh for the density of states): 28 s on 16 vCPUs (AMD EPYC).", "Together these used 45 vCPU-minutes."]}}